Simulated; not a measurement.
{"formula": "Zr3V3C", "space_group": "Fd-3m", "property": "phonon-limited electrical resistivity", "method": {"name": "An attempt at harmonic phonons and their coupling to each spin's electrons by linear response in PBEsol, without spin–orbit coupling", "program": "dft", "known_error": "It leaves out magnons and disorder of the spins, and in our tests it gave 0.24 to 0.79 times the measured resistivities of seven magnets that are ordered at 300 K, and Fe's current a polarisation of 21%, against 77% measured in a film (arXiv:2412.20531)."}, "notes": ["It's in PBEsol since the DFT code's linear response in r²SCAN doesn't take magnets.", "The remaining notes are on the crystal's structure and ground state.", "r²SCAN can give a metal moments that are too large, or that the real one lacks, and can choose the wrong order."], "caution": "The crystal's structure or ground state is in some doubt; see the notes after the results.", "structure": {"origin_choice": 2, "cell": {"a": 12.302}, "sites": [["Zr", "48f", 0.4359, 0.125, 0.125], ["V", "16c", 0, 0, 0], ["V", "32e", 0.2012, 0.2012, 0.2012], ["C", "16d", 0.5, 0.5, 0.5]], "relaxed_in": "r²SCAN", "starting_structure": "a calculated one from the Materials Project"}, "values": {"resistivity_300K_microohm_cm": null}, "ground_state": {"method": "r²SCAN", "program": "dft", "energy_above_hull_meV_per_atom": 87, "magnetic_order": "antiferromagnetic"}, "notes_on_the_results": {"notes": ["No value is given. PBEsol loses its moments, so the response would be of another state than the ground state's. Either state may be the real one.", "The remaining notes are on the crystal's structure and ground state.", "In its magnetic order, a distortion strains the crystal by up to 0.7% and shifts atoms by up to 0.01 Å, which is averaged out in the structure that is given."]}, "run_times": {"this_property": ["PBEsol single point (28 atoms, 3×3×3 k-mesh, spin-polarised): 35 s on 4 vCPUs (AMD EPYC).", "PBEsol single point (28 atoms, 192 k-points, spin-polarised): 46 s on 16 vCPUs (AMD EPYC).", "PBEsol relaxation, 2 runs (28 atoms): 14 s (192 k-points, 2 steps) and 21 s (5×5×5 k-mesh, 6 steps) on 16 vCPUs (AMD EPYC).", "Together these used 24 vCPU-minutes."]}}